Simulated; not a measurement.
{"film": "amorphous In–Sn oxide (In:Sn = 1:1)", "defect": "an oxygen vacancy", "series": "Oxygen vacancies in amorphous In–Sn oxide (In:Sn = 1:1), from site to site", "method": "Plane-wave PAW DFT in our DFT code, at the one k-point (¼, ¼, ¼) and at the film's own fixed lattice. r²SCAN found the structures, with the middle of a smooth cutoff at 330 eV in the searches and then at 540 eV. HSE06, DD-PBE0 and HISS are single points at those structures, at 510 eV. DD-PBE0 has 1/ε∞ = 0.252 of exact exchange, by the film's calculated ε∞, and HISS is a double range-separated hybrid. An even number of electrons was relaxed without spin, and then tested for a lower magnetic state in r²SCAN, but in the hybrids only at saddles with a narrow gap. \"HSE06, relaxed\" is no single point, but has each structure converged again in HSE06. At each charge DFT relaxed starting structures about the site, and for a full shell that stayed there a learned potential proposed more. The lowest form at the site was taken, which needn't be the lowest in the cell. Where hops were searched, it then settled, step by step, into any lower minimum that it reaches with its electrons kept, either over less than 0.2 eV or, if that minimum is no hop away, by a way no higher than its lowest hop. Values are for the settled form unless they say otherwise. A vacancy lies at that O site of the perfect film which is left over when all O are matched to those by the least movement, so it can move while trapped electrons stay on some of the same metals. An ionised one often settles at another site, and its main level then includes that move. Annealing, which wasn't done, would let an ionised one find lower sites and the glass close up further about it, and so raise its levels. Where no other start held two electrons, some moved metals or an O by 1 to 3 Å to make room for them, and how fast such a form arises is unknown. A formation energy has the Fermi level at the conduction edge, counts O from ½O₂ and H from ½H₂ at rest, and has Kumagai and Oba's correction for a charge's images. A level (q/q′) is the Fermi level at which those charges tie. Levels are counted from the same method's conduction edge in the perfect cell, with its atoms at rest, so a negative one is in the gap and a positive one in the band. That edge is at Γ, from a 2×2×2 mesh. Electrons that spread over more than a quarter of the atoms are the band's, and give no value. Atoms' shares and charges, lengths and harmonic wavenumbers are r²SCAN's. A free energy adds the ideal gas and three modes for each atom that comes or goes, and no other change in the film's vibrations or edges. To see whether the glass itself had relaxed, each full shell's form was undone, with any missing O put back in the best of up to 25 holes. A form one hop away wasn't, and may include such a gain. It's the end of one of the lowest few hops, and others may end lower. A metal counts as bonded to O and to H within 2.65 and 2.45 Å for In and 2.6 and 2.35 Å for Sn. A bond to O is broken or made if it passes that by 0.15 Å on both sides. Coordinates are in Å from the O, the vacant site, the H or the middle of two H.", "film's_making": "The film is modelled by 6 cubic and periodic cells of 154 atoms, with no surface and no hydrogen of their own. They're fully oxidised (In at +3, Sn at +4), so no cation dopes them, and they have no carriers. A learned potential cooled each from a melt, at 30 K/ps from 1,900 to 700 K, at no pressure. Its cations began mixed at random, and cells so small can't show whether they would separate. 1 more of this film's cells was dropped for beginning to crystallise. r²SCAN relaxed the cells to zero pressure, though a cube keeps a shear stress, mostly of 1 to 2 GPa, and aged them: it put a vacancy (neutral, and +2) or a proton at each O, or a hydride beside each metal atom, relaxed, undid that and relaxed again, and kept forms that were over 0.04 eV lower with no O–O or metal–metal bond. A wider search can still find lower ones. A sputtered or ALD film isn't made so, and its structure may differ.", "known_errors": "A random sample of defects was repeated, across some tens of amorphous oxides of In or Sn with various other cations. At the same structures, 34 r²SCAN levels differed in VASP by 0.03 eV, and 70 formation energies by 0.05 (root mean squares; 2 and 4% of the gap). From each method's conduction edge, 136 levels lay on average 0.53 eV higher in r²SCAN than in the RPA with G₀W₀'s edge, and 0.38 higher in HSE06 (20 and 14% of G₀W₀'s gap). DD-PBE0's and HISS's differed from the RPA's by 2 and 4% of it (root mean squares), though their gaps are 19 and 23% wider. None of those was a one-electron level, or that of a hydroxyl's own search. The following tests are of the same methods in amorphous In–Ga–Zn oxides, and not in this film. At 34 sites r²SCAN's search was repeated with twice the effort and another seed. Of their 60 forms, 49 kept their energy within 0.05 eV. Seven came out lower, by up to 0.4 eV (about 30% of r²SCAN's gap), and four higher, by up to 0.75. Forms in five compositions were relaxed again in cells eight times as large, in r²SCAN at the lower cutoff and with no new search. Some bare vacancies then gave their electrons to the band, and fell by 0.4 to 1.5 eV (30% of r²SCAN's gap or more), so the small cell can hold forms that a film wouldn't. They were all three neutral ones whose filled level lay within 0.3 eV of the conduction edge, three of 13 from there to 0.7, and seven of nine at +1 within 0.6, but none of 13 deeper forms. With electrons kept at the defect, 39 levels moved by 0.05 eV (root mean square; 4% of that gap), and 81 formation energies by 0.06, but 20 others, in which more than five atoms move over 0.5 Å, by 0.18 (15%). Where the ionised vacancy barely stays at its site, how far it settles depends on the search. ", "lab_check": "Nothing that this method gives for defects in this film has been checked against measurements. Against six measured amorphous oxides with Sn or Mg, HSE06's gaps were on average 31% too narrow, and HISS's and DD-PBE0's 12 and 15% off (root mean squares). What follows is of the same method in oxides of In, Ga and Zn alone. We found no measured thermodynamic level or formation energy of this defect in an amorphous film, so those and their trends with composition are unchecked. In crystalline ZnO, each method makes the vacancy deep, with no stable +1 charge, as is observed. Its filled level's depth there was 32% (1.0 eV) less than its absorption peak's energy in HSE06, which misses our bar of 0.8 eV, and 9 to 11% less in DD-PBE0 and HISS. With no bar set, 53 neutral vacancies' filled levels in amorphous InGaZnO₄ were compared with the mean optical depths of states in two sorts of transistor, which were put down to vacancies only by comparison with DFT. On average HSE06's were 17 and 31% too shallow, DD-PBE0's 36 and 13% too deep, and HISS's within 15%. HSE06's gap of amorphous InGaZnO₄ is 21% under measured ones, and DD-PBE0's and HISS's are 8 to 9% over.", "cell": {"atoms": "In28 Sn28 O98", "side_Å": 12.64, "film's_density_g/cm³": 6.7}, "site": "cell 6, site 133 (InSn2), an O that was chosen at random, apart from its cell's others", "that_O_in_the_perfect_film": {"its_metals_(and_how_many_O_each_has)": "Sn at 2.00 Å (6 O), Sn at 2.04 Å (5 O), In at 2.24 Å (7 O)", "Bader_charge_e": -1.29, "electron's_potential_energy_over_the_mean_at_O_eV": 0.14, "atoms_within_3.5_Å_xyz": "O 0.00 0.00 0.00; Sn -0.41 1.83 -0.71; Sn -1.09 -1.18 -1.26; In -0.03 -1.36 1.78; O -1.40 0.67 -2.08; O -1.83 -1.93 0.42; O 1.84 -1.79 0.85; O 0.62 0.63 2.64; O 0.37 -2.38 -1.78; O 1.15 2.06 -2.05; O 0.58 3.03 0.55; O -2.16 2.35 0.42; In 2.44 -2.06 -1.10"}, "cell's_gap_eV": {"r²SCAN": 1.22, "HSE06": 2.18, "DD-PBE0": 2.89, "HISS": 3.13, "HSE06, relaxed": 2.3}, "calculated_static_permittivity_in_the_correction": 15.3, "charges": [{"charge": "+2", "starting_structures": "26, of which 1 went to another place or bonding", "has_settled_at_another_O_site": {"its_metals_(and_how_many_O_each_has)": "Sn at 2.04 Å (6 O), Sn at 2.05 Å (5 O), Sn at 2.06 Å (6 O)", "Bader_charge_e": -1.31, "electron's_potential_energy_over_the_mean_at_O_eV": -0.36}, "from_the_chosen_site_Å": 2.59, "film's_change": {"furthest_move": "O by 1.82 Å", "move_over_0.5_Å": "2 O and 1 Sn", "bonds_broken": "2 Sn–O", "bonds_made": "2 Sn–O"}, "atoms_within_3.5_Å_xyz": "O -1.07 1.31 -0.11; O 0.91 -0.65 1.43; Sn 0.77 1.26 1.19; Sn -2.03 -0.21 -0.93; O -1.27 -1.96 -0.23; Sn 0.30 -2.46 0.90; O 0.91 1.56 -2.20; O 2.46 1.45 -0.01; O -0.88 -0.72 -2.62; O -0.86 1.83 2.48; O 0.49 3.16 0.41; O -3.22 -0.29 0.74; In 1.17 -0.30 -3.16", "formation_energy_eV": {"r²SCAN": 2.43, "HSE06": 2.57, "DD-PBE0": 3.21, "HISS": 3.74, "HSE06, relaxed": 2.63}, "of_which_the_images'_correction_in_r²SCAN_eV": 0.33, "formation_energy_at_the_chosen_site,_before_it_settles_eV": {"r²SCAN": 2.55, "HSE06": 2.66, "DD-PBE0": 3.3, "HISS": 3.8, "HSE06, relaxed": 2.72}}, {"charge": "+1", "starting_structures": "4, of which 4 gave electrons to the conduction band", "no_form": "r²SCAN found none here, and the hybrids weren't tried."}, {"charge": "0", "starting_structures": "25, of which 2 gave electrons to the conduction band", "trapped_electrons": {"of_the_highest_filled_level": "Sn with 4 O has 26% (and gains 0.98 e), Sn with 4 O has 6% (and gains 0.25 e)", "closest_of_those_metals": "Sn–Sn at 2.94 Å, against 3.13 in the perfect film"}, "film's_change": {"furthest_move": "O by 0.89 Å", "move_over_0.5_Å": "2 O", "bonds_broken": "1 Sn–O", "bonds_made": "2 In–O"}, "atoms_within_3.5_Å_xyz": "Sn -0.36 1.68 -0.69; Sn -1.07 -1.09 -1.40; O -1.67 -1.66 0.41; In -0.03 -1.47 1.89; O 1.78 -1.52 0.81; O 0.47 0.64 2.46; O 0.37 -2.39 -1.67; O -1.06 0.34 -2.82; O 0.54 3.03 0.54; O 1.19 2.05 -2.05; In 2.46 -2.11 -1.08", "trapped_electrons'_Kohn–Sham_level_eV": {"r²SCAN": -0.93, "HSE06": -1.55, "DD-PBE0": -2.23, "HISS": -2.2, "HSE06, relaxed": -1.69}, "formation_energy_eV": {"r²SCAN": 3.36, "HSE06": 3.03, "DD-PBE0": 3.05, "HISS": 3.28, "HSE06, relaxed": 3.03}}], "level_(+2/0)_from_the_conduction_edge_eV": {"r²SCAN": 0.47, "HSE06": 0.23, "DD-PBE0": -0.08, "HISS": -0.23, "HSE06, relaxed": 0.2}, "stable_charge_at_the_conduction_edge,_before_any_hop": {"r²SCAN": "+2", "HSE06": "+2", "DD-PBE0": "0", "HISS": "0", "HSE06, relaxed": "+2"}, "those_methods_agree_on_it": false, "levels_with_every_charge_at_the_chosen_site_eV": {"(+2/0)": {"r²SCAN": 0.41, "HSE06": 0.19, "DD-PBE0": -0.13, "HISS": -0.26, "HSE06, relaxed": 0.15}}, "notes": ["At charge 0, r²SCAN's search found a way under 0.2 eV high on which it gives electrons to the conduction band."], "note_on_the_runs": "A run of rough relaxations has up to four, with the time of all and the steps of the longest.", "run_times": ["rough r²SCAN relaxations of a search, in our DFT code, 22 runs (153 to 154 atoms): 73 to 841 s each on 4 vCPUs (AMD EPYC, AMD EPYC 9755, Intel Xeon).", "relaxations with a learned potential, and not DFT, 2 runs (153 atoms): 6 to 10 s each on one shared H100.", "r²SCAN relaxation and single point, in our DFT code, 4 runs (153 to 154 atoms): 163 to 427 s each on 8 vCPUs (AMD EPYC, AMD EPYC 9755, Intel Xeon).", "single points in HSE06, DD-PBE0, HISS, with the search for lower states, in our DFT code, 4 runs (153 to 154 atoms): 35 to 38 s each on one H100.", "HSE06 relaxation and single point, in our DFT code, 4 runs (153 to 154 atoms): 21 to 22 s each on one H100.", "the molecule O₂ in each method, in our DFT code (2 atoms): 72 s on one H200.", "r²SCAN force constants by finite differences, in our DFT code (154 atoms): 379 s on 8 vCPUs (Intel Xeon).", "single points in r²SCAN, HSE06, DD-PBE0, HISS, with the search for lower states, in our DFT code (154 atoms): 118 s on one H100.", "single points in HSE06, with the search for lower states, in our DFT code (154 atoms): 39 s on one H100."]}